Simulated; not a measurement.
{"material": "monolayer HfS₂ on Pt(111)", "family": "contacts to monolayer semiconductors", "design": {"channel": "HfS2", "contact": "Pt", "face": null}, "system": "monolayer HfS₂ on Pt(111)", "channel": "HfS₂", "contact": "Pt", "contact_structure": "fcc", "contact_face": "(111)", "method": "One unstrained sheet on a slab of the contact, relaxed in r²SCAN+rVV10 by our DFT code, with 0.1 eV of Gaussian smearing, from a structure that the learned potential PET-MAD had chosen and relaxed. The free sheet's HSE06 band edges, with spin–orbit shifts from r²SCAN in VASP, are placed by the electrostatic potential at the sheet's innermost atoms. The values are the cells' weighted mean.", "check_against_measurements": {"summary": "Against published spectra of 18 monolayers on clean conductors (such as those of Bruix et al.), hole barriers were 0.20 eV off (root mean square, and 0.64 at worst), and the change from one channel to another 0.13 eV off, while three monolayer transistors' electron barriers (Xing et al. and Liu et al.) were 0.16 to 0.63 eV under the calculated ones. The change from one contact to another is much less sure: in those spectra it was 0.23 eV off, no better than predicting no change (0.20), and in devices, mostly of thicker flakes that were calculated as one sheet, it was 0.34 eV off against 0.42, a gain that rests on one laboratory's series, with only 5 of 14 large calculated changes measured at half their size or more. One more measured contact gave no result, as its relaxation didn't settle. A later comparison, with one spectrum each of MoSSe, WSSe, PtTe₂, phosphorene, arsenene and PbI₂ (such as that of Sakano et al.), was worse: their hole barriers were 0.38 eV off (0.73 for phosphorene), and a change of channel 0.41 eV, against 0.73 for predicting none. Beyond those, only the dichalcogenides of Mo and W, PtSe₂, InSe and GaSe were compared. The other properties, the metallic compounds and most of the other contacts weren't.", "properties": {"electron barrier": {"bar": "missed, with an error of 0.23 eV in a change of contact in spectra, against 0.20 for predicting no change, though it met the bar in devices and, over all the spectra, for a change of channel", "least_change_taken_as_resolved": "0.45 eV"}, "hole barrier": {"bar": "missed, with an error of 0.23 eV in a change of contact in spectra, against 0.20 for predicting no change, though it met the bar in devices and, over all the spectra, for a change of channel", "least_change_taken_as_resolved": "0.45 eV"}}, "failed": {"a barrier's change between two contacts, against spectra": "an error in a change of 0.23 eV, against a bar of 0.40 and 0.20 for predicting no change, though it beat that against devices"}}, "limits": "This is an ideal, clean and static contact to an undoped sheet, unlike a metal that is evaporated straight onto one. The free sheet's edges are moved rigidly, which leaves out the contact's screening of the gap and the mixing of their states. Barriers read from transistors can be far lower. Only pure Fe, Co and Ni have spin, and no charge density wave is looked for, though a contact's free top layer can relax into one. The sheet can shift one thin slab's work function by up to about 0.3 eV.", "caution": "Some of these results are doubtful; see the notes after them.", "definitions": "The electron barrier is the sheet's conduction edge less the Fermi level, and the hole barrier the Fermi level less its valence edge. The spacing is between the two facing planes of atoms. The work of separation parts the two without letting either relax.", "free_sheet": {"structure": "1T", "lattice_A": [3.633, 3.633], "ionisation_energy_eV": 6.946, "electron_affinity_eV": 4.893}, "values": {"electron_barrier_eV": 0.911, "hole_barrier_eV": 1.142, "work_function_of_slab_underside_eV": 5.85, "vacuum_level_change_on_adding_sheet_eV": -0.385, "rigid_work_of_separation_J_per_m2": 1.623, "spacing_between_outer_planes_A": 2.26}, "cells": [{"contact_thickness": "4 planes", "contact_strains": [-0.0001, -0.0001], "area_A2": 80.02, "weight": 0.5, "values": {"electron_barrier_eV": 0.591, "hole_barrier_eV": 1.462, "work_function_of_slab_underside_eV": 5.864, "vacuum_level_change_on_adding_sheet_eV": -0.57, "rigid_work_of_separation_J_per_m2": 1.046, "spacing_between_outer_planes_A": 2.323}, "largest_force_eV_per_A": 0.031, "structure_from_learned_potential": {"cell_A": [[-1.817, 9.439, 0.0], [-7.266, -6.293, 0.0], [0.0, 0.0, 26.206]], "symbols": ["Hf", "S", "S", "Hf", "S", "S", "Hf", "S", "S", "Hf", "S", "S", "Hf", "S", "S", "Hf", "S", "S", "Hf", "S", "S", "Pt", "Pt", "Pt", "Pt", "Pt", "Pt", "Pt", "Pt", "Pt", "Pt", "Pt", "Pt", "Pt", "Pt", "Pt", "Pt", "Pt", "Pt", "Pt", "Pt", "Pt", "Pt", "Pt", "Pt", "Pt", "Pt", "Pt", "Pt", "Pt", "Pt", "Pt", "Pt", "Pt", "Pt", "Pt", "Pt", "Pt", "Pt", "Pt", "Pt", "Pt", "Pt", "Pt", "Pt", "Pt", "Pt", "Pt", "Pt"], "positions_A": [[-5.485, -3.166, 17.615], [-5.449, -1.056, 19.03], [-3.588, -2.22, 16.242], [-7.258, 0.039, 17.618], [-7.331, 2.078, 19.098], [-5.362, 1.137, 16.24], [-3.6, -0.03, 17.626], [-3.618, 2.012, 19.206], [-1.817, 1.182, 16.231], [-5.417, 3.138, 17.847], [-5.527, 5.268, 19.203], [-3.629, 4.19, 16.361], [0.0, -0.003, 17.548], [0.052, 2.041, 19.099], [1.938, 0.974, 16.227], [-1.824, 3.169, 17.85], [-1.746, 5.293, 19.204], [-0.122, 4.215, 16.241], [-3.648, 6.264, 17.851], [-3.61, 8.451, 19.102], [-1.934, 7.267, 16.232], [0.004, -0.001, 13.822], [-0.865, 4.639, 13.959], [-1.848, 2.032, 13.953], [-2.737, -0.512, 13.808], [-3.578, -3.073, 13.96], [-2.646, 6.816, 13.956], [-3.627, 4.194, 13.966], [-4.626, 1.579, 13.958], [-5.446, -1.05, 13.791], [-6.333, -3.664, 13.808], [-6.388, 3.735, 13.952], [-7.266, 1.025, 13.808], [-7.569, 2.622, 11.579], [-6.661, -2.098, 11.579], [-7.569, -4.72, 11.579], [-1.211, -1.049, 11.579], [-3.936, 5.768, 11.579], [-8.478, 0.0, 11.579], [-2.119, 3.671, 11.579], [-3.028, 1.049, 11.579], [-3.936, -1.573, 11.579], [-4.844, -4.195, 11.579], [-4.844, 3.146, 11.579], [-5.753, 0.524, 11.579], [-6.055, 2.098, 9.309], [-5.147, -2.622, 9.309], [-7.872, 4.195, 9.309], [-1.514, 7.866, 9.309], [-2.422, 5.244, 9.309], [-6.964, -0.524, 9.309], [-0.606, 3.146, 9.309], [-1.514, 0.524, 9.309], [-2.422, -2.098, 9.309], [-5.147, 4.72, 9.309], [-3.33, 2.622, 9.309], [-4.239, 0.0, 9.309], [-4.542, 1.573, 7.0], [-5.45, 6.293, 7.0], [-6.358, 3.671, 7.0], [-7.266, 1.049, 7.0], [-0.908, 4.72, 7.0], [-5.45, -1.049, 7.0], [-6.358, -3.671, 7.0], [0.0, 0.0, 7.0], [-2.725, 6.817, 7.0], [-3.633, 4.195, 7.0], [-1.817, 2.098, 7.0], [-2.725, -0.524, 7.0]]}, "structure_after_dft": {"cell_A": [[-1.817, 9.439, 0.0], [-7.266, -6.293, 0.0], [0.0, 0.0, 26.206]], "symbols": ["Hf", "S", "S", "Hf", "S", "S", "Hf", "S", "S", "Hf", "S", "S", "Hf", "S", "S", "Hf", "S", "S", "Hf", "S", "S", "Pt", "Pt", "Pt", "Pt", "Pt", "Pt", "Pt", "Pt", "Pt", "Pt", "Pt", "Pt", "Pt", "Pt", "Pt", "Pt", "Pt", "Pt", "Pt", "Pt", "Pt", "Pt", "Pt", "Pt", "Pt", "Pt", "Pt", "Pt", "Pt", "Pt", "Pt", "Pt", "Pt", "Pt", "Pt", "Pt", "Pt", "Pt", "Pt", "Pt", "Pt", "Pt", "Pt", "Pt", "Pt", "Pt", "Pt", "Pt"], "positions_A": [[-5.507, -3.156, 17.557], [-5.45, -1.053, 18.966], [-3.57, -2.245, 16.212], [-7.242, 0.049, 17.557], [-7.362, 2.084, 19.027], [-5.356, 1.171, 16.212], [-3.599, -0.051, 17.558], [-3.625, 1.988, 19.176], [-1.844, 1.234, 16.193], [-5.425, 3.15, 17.871], [-5.546, 5.287, 19.176], [-3.633, 4.192, 16.352], [0.0, -0.004, 17.414], [0.057, 2.016, 19.027], [1.995, 0.974, 16.193], [-1.835, 3.161, 17.87], [-1.728, 5.3, 19.176], [-0.155, 4.209, 16.211], [-3.639, 6.264, 17.87], [-3.593, 8.475, 19.028], [-1.967, 7.22, 16.193], [0.0, -0.002, 13.873], [-0.864, 4.649, 13.941], [-1.841, 2.027, 13.942], [-2.745, -0.514, 13.834], [-3.596, -3.075, 13.942], [-2.653, 6.828, 13.942], [-3.633, 4.193, 13.975], [-4.623, 1.567, 13.942], [-5.45, -1.05, 13.803], [-6.337, -3.661, 13.834], [-6.405, 3.725, 13.942], [-7.267, 1.024, 13.834], [-7.569, 2.622, 11.585], [-6.661, -2.098, 11.585], [-7.569, -4.72, 11.585], [-1.211, -1.049, 11.585], [-3.936, 5.768, 11.585], [-8.478, 0.0, 11.585], [-2.119, 3.671, 11.585], [-3.028, 1.049, 11.585], [-3.936, -1.573, 11.585], [-4.844, -4.195, 11.585], [-4.844, 3.146, 11.585], [-5.753, 0.524, 11.585], [-6.055, 2.098, 9.326], [-5.147, -2.622, 9.326], [-7.872, 4.195, 9.326], [-1.514, 7.866, 9.326], [-2.422, 5.244, 9.326], [-6.964, -0.524, 9.326], [-0.606, 3.146, 9.326], [-1.514, 0.524, 9.326], [-2.422, -2.098, 9.326], [-5.147, 4.72, 9.326], [-3.33, 2.622, 9.326], [-4.239, 0.0, 9.326], [-4.542, 1.573, 7.031], [-5.45, 6.293, 7.031], [-6.358, 3.671, 7.031], [-7.266, 1.049, 7.031], [-0.908, 4.72, 7.031], [-5.45, -1.049, 7.031], [-6.358, -3.671, 7.031], [0.0, 0.0, 7.031], [-2.725, 6.817, 7.031], [-3.633, 4.195, 7.031], [-1.817, 2.098, 7.031], [-2.725, -0.524, 7.031]]}}, {"contact_thickness": "5 planes", "contact_strains": [-0.0001, -0.0001], "area_A2": 80.02, "weight": 0.5, "values": {"electron_barrier_eV": 1.231, "hole_barrier_eV": 0.822, "work_function_of_slab_underside_eV": 5.836, "vacuum_level_change_on_adding_sheet_eV": -0.199, "rigid_work_of_separation_J_per_m2": 2.2, "spacing_between_outer_planes_A": 2.197}, "largest_force_eV_per_A": 0.092, "structure_from_learned_potential": {"cell_A": [[-1.817, 9.439, 0.0], [-7.266, -6.293, 0.0], [0.0, 0.0, 28.506]], "symbols": ["Hf", "S", "S", "Hf", "S", "S", "Hf", "S", "S", "Hf", "S", "S", "Hf", "S", "S", "Hf", "S", "S", "Hf", "S", "S", "Pt", "Pt", "Pt", "Pt", "Pt", "Pt", "Pt", "Pt", "Pt", "Pt", "Pt", "Pt", "Pt", "Pt", "Pt", "Pt", "Pt", "Pt", "Pt", "Pt", "Pt", "Pt", "Pt", "Pt", "Pt", "Pt", "Pt", "Pt", "Pt", "Pt", "Pt", "Pt", "Pt", "Pt", "Pt", "Pt", "Pt", "Pt", "Pt", "Pt", "Pt", "Pt", "Pt", "Pt", "Pt", "Pt", "Pt", "Pt", "Pt", "Pt", "Pt", "Pt", "Pt", "Pt", "Pt", "Pt", "Pt", "Pt", "Pt", "Pt"], "positions_A": [[-14.573, -0.015, 19.907], [-14.534, 2.093, 21.325], [-12.674, 0.931, 18.538], [-16.344, 3.19, 19.92], [-16.419, 5.23, 21.4], [-14.45, 4.288, 18.54], [-12.687, 3.122, 19.922], [-12.706, 5.162, 21.506], [-10.903, 4.334, 18.531], [-14.505, 6.29, 20.148], [-14.614, 8.422, 21.499], [-12.716, 7.34, 18.661], [-9.086, 3.148, 19.847], [-9.033, 5.194, 21.397], [-7.149, 4.123, 18.526], [-10.911, 6.32, 20.151], [-10.834, 8.444, 21.504], [-9.212, 7.369, 18.539], [-12.735, 9.416, 20.147], [-12.696, 11.602, 21.4], [-11.02, 10.418, 18.529], [0.002, -0.001, 16.12], [-0.867, 4.641, 16.259], [-1.85, 2.033, 16.255], [-2.738, -0.512, 16.106], [-3.582, -3.073, 16.259], [-2.648, 6.816, 16.255], [-3.632, 4.194, 16.266], [-4.628, 1.579, 16.259], [-5.447, -1.048, 16.088], [-6.336, -3.663, 16.107], [-6.394, 3.734, 16.255], [-7.268, 1.026, 16.106], [-7.569, 2.622, 13.872], [-6.661, -2.098, 13.872], [-7.569, -4.72, 13.872], [-1.211, -1.049, 13.872], [-3.936, 5.768, 13.872], [-8.478, 0.0, 13.872], [-2.119, 3.671, 13.872], [-3.028, 1.049, 13.872], [-3.936, -1.573, 13.872], [-4.844, -4.195, 13.872], [-4.844, 3.146, 13.872], [-5.753, 0.524, 13.872], [-6.055, 2.098, 11.592], [-5.147, -2.622, 11.592], [-7.872, 4.195, 11.592], [-1.514, 7.866, 11.592], [-2.422, 5.244, 11.592], [-6.964, -0.524, 11.592], [-0.606, 3.146, 11.592], [-1.514, 0.524, 11.592], [-2.422, -2.098, 11.592], [-5.147, 4.72, 11.592], [-3.33, 2.622, 11.592], [-4.239, 0.0, 11.592], [-4.542, 1.573, 9.314], [-5.45, 6.293, 9.314], [-6.358, 3.671, 9.314], [-7.266, 1.049, 9.314], [-0.908, 4.72, 9.314], [-5.45, -1.049, 9.314], [-6.358, -3.671, 9.314], [0.0, 0.0, 9.314], [-2.725, 6.817, 9.314], [-3.633, 4.195, 9.314], [-1.817, 2.098, 9.314], [-2.725, -0.524, 9.314], [-3.028, 1.049, 7.0], [-3.936, 5.768, 7.0], [-4.844, 3.146, 7.0], [-5.753, 0.524, 7.0], [-6.661, -2.098, 7.0], [-3.936, -1.573, 7.0], [-6.661, 5.244, 7.0], [-7.569, 2.622, 7.0], [-8.478, 0.0, 7.0], [-2.119, 3.671, 7.0], [-7.569, -4.72, 7.0], [-3.028, 8.391, 7.0]]}, "structure_after_dft": {"cell_A": [[-1.817, 9.439, 0.0], [-7.266, -6.293, 0.0], [0.0, 0.0, 28.506]], "symbols": ["Hf", "S", "S", "Hf", "S", "S", "Hf", "S", "S", "Hf", "S", "S", "Hf", "S", "S", "Hf", "S", "S", "Hf", "S", "S", "Pt", "Pt", "Pt", "Pt", "Pt", "Pt", "Pt", "Pt", "Pt", "Pt", "Pt", "Pt", "Pt", "Pt", "Pt", "Pt", "Pt", "Pt", "Pt", "Pt", "Pt", "Pt", "Pt", "Pt", "Pt", "Pt", "Pt", "Pt", "Pt", "Pt", "Pt", "Pt", "Pt", "Pt", "Pt", "Pt", "Pt", "Pt", "Pt", "Pt", "Pt", "Pt", "Pt", "Pt", "Pt", "Pt", "Pt", "Pt", "Pt", "Pt", "Pt", "Pt", "Pt", "Pt", "Pt", "Pt", "Pt", "Pt", "Pt", "Pt"], "positions_A": [[-14.827, 0.088, 19.084], [-14.53, 2.099, 20.584], [-12.492, 0.494, 18.425], [-16.132, 3.357, 19.091], [-16.53, 5.102, 20.897], [-14.171, 4.67, 18.429], [-12.646, 2.844, 19.074], [-12.727, 5.083, 21.492], [-10.969, 4.608, 18.432], [-14.464, 6.356, 20.358], [-14.669, 8.49, 21.49], [-12.718, 7.343, 18.765], [-9.083, 3.149, 19.192], [-8.868, 5.164, 20.893], [-6.874, 4.05, 18.435], [-10.986, 6.321, 20.349], [-10.744, 8.466, 21.483], [-9.672, 7.425, 18.426], [-12.696, 9.354, 20.351], [-12.756, 11.769, 20.89], [-11.22, 10.224, 18.433], [0.0, 0.001, 16.344], [-0.882, 4.659, 16.208], [-1.832, 2.023, 16.221], [-2.75, -0.53, 16.316], [-3.593, -3.094, 16.21], [-2.652, 6.842, 16.219], [-3.633, 4.196, 16.315], [-4.607, 1.582, 16.211], [-5.449, -1.048, 16.476], [-6.35, -3.645, 16.317], [-6.415, 3.722, 16.22], [-7.248, 1.03, 16.317], [-7.569, 2.622, 13.937], [-6.661, -2.098, 13.937], [-7.569, -4.72, 13.937], [-1.211, -1.049, 13.937], [-3.936, 5.768, 13.937], [-8.478, 0.0, 13.937], [-2.119, 3.671, 13.937], [-3.028, 1.049, 13.937], [-3.936, -1.573, 13.937], [-4.844, -4.195, 13.937], [-4.844, 3.146, 13.937], [-5.753, 0.524, 13.937], [-6.055, 2.098, 11.667], [-5.147, -2.622, 11.667], [-7.872, 4.195, 11.667], [-1.514, 7.866, 11.667], [-2.422, 5.244, 11.667], [-6.964, -0.524, 11.667], [-0.606, 3.146, 11.667], [-1.514, 0.524, 11.667], [-2.422, -2.098, 11.667], [-5.147, 4.72, 11.667], [-3.33, 2.622, 11.667], [-4.239, 0.0, 11.667], [-4.542, 1.573, 9.406], [-5.45, 6.293, 9.406], [-6.358, 3.671, 9.406], [-7.266, 1.049, 9.406], [-0.908, 4.72, 9.406], [-5.45, -1.049, 9.406], [-6.358, -3.671, 9.406], [0.0, 0.0, 9.406], [-2.725, 6.817, 9.406], [-3.633, 4.195, 9.406], [-1.817, 2.098, 9.406], [-2.725, -0.524, 9.406], [-3.028, 1.049, 7.113], [-3.936, 5.768, 7.113], [-4.844, 3.146, 7.113], [-5.753, 0.524, 7.113], [-6.661, -2.098, 7.113], [-3.936, -1.573, 7.113], [-6.661, 5.244, 7.113], [-7.569, 2.622, 7.113], [-8.478, 0.0, 7.113], [-2.119, 3.671, 7.113], [-7.569, -4.72, 7.113], [-3.028, 8.391, 7.113]]}}], "notes_on_the_results": {"notes": ["a bond in the sheet has changed by over 10%, so the barriers only say where the free sheet's edges would lie"]}, "run_times": ["starting structure from the learned potential PET-MAD, 2 runs (69 to 81 atoms): 63 to 67 s each on 16 vCPUs (AMD EPYC).", "r²SCAN+rVV10 relaxation in our DFT code, 2 runs (69 to 81 atoms): 317 to 3,609 s each on 16 vCPUs (AMD EPYC).", "r²SCAN+rVV10 single point in our DFT code, 2 runs (69 to 81 atoms): 132 to 160 s each on 60 vCPUs (AMD EPYC).", "r²SCAN+rVV10 single points on the whole and its two parts in our DFT code, 2 runs (69 to 81 atoms): 120 to 282 s each on 16 vCPUs (AMD EPYC)."]}